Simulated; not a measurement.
{"formula": "YIn", "space_group": "Pnma", "property": "orbital make-up of the electronic states", "method": {"name": "r²SCAN, with Löwdin's projections of the states", "program": "our DFT code", "known_error": "In our tests on 61 crystals, our DFT code and VASP agreed within 0.05 eV on a centre and 1 point on a share nine times in ten, but another choice of orbitals often changes a share by 10 to 60% of itself, and typically moves a centre by 0.1 eV, or by 0.3 for an early metal's d and 0.7 for a metal's p."}, "notes": ["Our DFT code projects the states on free atoms' orbitals, made orthogonal by Löwdin's method, and our own script averages over energy, so counts and shares are approximate.", "A shell's centre is the mean energy of the middle 80% of its filled states, over all its element's atoms, and its marks are the means around their 10% and 90% points. Its count includes its share of the bonds, so a formally empty shell has one too.", "Energies are from the Fermi level, and states are counted down to −17 eV. A shell may have gaps between its marks, so its centre is a mean and needn't be a level. Weight in a distant band can pull a mark far out, and the centre too.", "Densities of states are of both spins, and are converged to about 5%, except beside narrow peaks and in dips. Those at the Fermi level are averaged over about 0.1 eV, so beside a steep edge they take in its tail.", "The rest of the states lies in shells that aren't named, such as most elements' outer s, or in no orbital, as between the atoms. Most metals' empty p shells aren't projected on, so their neighbours' counts and shares take in part of that weight.", "The d shell of Y is wide enough to take in part of the neighbours' states, so its weight in the filled states and at the Fermi level can be too high.", "These states are calculated without spin–orbit coupling, which would split In 5p."], "caution": "The crystal's structure or ground state is in some doubt; see the notes after the results.", "structure": {"cell": {"a": 6.829, "b": 4.946, "c": 6.401}, "sites": [["Y", "4c", 0.1375, 0.25, 0.1301], ["In", "4c", 0.0861, 0.25, 0.6259]], "relaxed_in": "r²SCAN", "starting_structure": "a calculated one from the Alexandria database"}, "values": {"filled_shells": {"Y 4d": {"electrons_per_atom": 2.1, "centre_eV": -1.72, "lower_mark_eV": -5.4, "upper_mark_eV": -0.3}, "In 5s": {"electrons_per_atom": 1.1, "centre_eV": -5.76, "lower_mark_eV": -7.4, "upper_mark_eV": -2.9}, "In 5p": {"electrons_per_atom": 2.2, "centre_eV": -2.14, "lower_mark_eV": -5.5, "upper_mark_eV": -0.7}}, "states_at_the_fermi_level_per_eV_per_atom": 0.53, "mean_states_per_eV_per_atom_in_ranges_from_the_fermi_level": {"−1.5 to 0 eV": 0.69, "−0.3 to 0 eV": 0.48, "0 to 0.3 eV": 0.61, "0 to 1.5 eV": 0.7}, "shares_at_the_fermi_level_percent": {"Y 4d": 71, "In 5p": 21, "In 5s": 3, "the rest": 5}, "states_at_the_fermi_level_per_eV_per_atom_of_its_element": {"Y 4d": 0.76, "In 5s": 0.027, "In 5p": 0.22}}, "ground_state": {"method": "r²SCAN", "program": "our DFT code", "energy_above_hull_meV_per_atom": 37, "magnetic_order": "none"}, "notes_on_the_results": {"notes": ["Within 1.5 eV of the Fermi level the density of states, per eV and atom and averaged over about 0.1 eV, is highest (0.90) at −0.75 eV. Within 1.5 eV of the Fermi level it is lowest (0.46) at −0.25 eV.", "The remaining notes are on the crystal's structure and ground state.", "Started from a learned potential's guess instead, DFT relaxes the crystal into another form, with space group Pnma and 28.20 Å³ per atom, which is 29 meV per atom lower.", "The crystal lies 37 meV per atom above another structure of this formula, one built by analogy with a form of YAl, in space group Cmcm.", "Another structure of this formula, a measured one (COD 1539397) in space group Pm-3m, lies 20 meV per atom below the crystal."]}, "run_times": {"this_property": ["Our DFT code, r²SCAN single point with density of states (8 atoms, 210 k-points, 1,300-point k-mesh for the density of states): 18 s on 16 vCPUs (AMD EPYC)."]}}